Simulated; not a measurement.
{"formula": "BiVO4", "space_group": "I4_1/a", "property": "point defect", "of": {"defect": "N on O's site"}, "method": {"name": "HSE06 supercell at one k-point, with the atoms held where r²SCAN left them after a search in PBEsol, and corrected for its size", "program": "VASP 6.6.1, with our DFT code for the band gap and the permittivities, and pydefect 0.10.1 for the correction", "known_error": "Only two deep acceptors' levels were checked, which were 0.06 and 0.13 eV deeper than measured."}, "notes": ["In such a compound of Bi and V, HSE06's gap may be too wide as well as too narrow, and the levels' depths err with it.", "The remaining notes are on the crystal's structure and ground state.", "With spin–orbit coupling a gap in r²SCAN is usually too narrow, so it needn't be nearer the real one than the gap without."], "caution": "Some of these results are doubtful; see the notes after them.", "structure": {"origin_choice": 2, "cell": {"a": 5.121, "c": 11.621}, "sites": [["Bi", "4a", 0, 0.25, 0.125], ["V", "4b", 0, 0.25, 0.625], ["O", "16f", 0.1391, 0.0011, 0.7037]], "relaxed_in": "r²SCAN", "starting_structure": "a calculated one from the Materials Project"}, "values": {"host_band_gap_eV": 3.29, "stable_charges": null, "transition_levels": [{"charges": "+3/+2", "above_valence_band_eV": 1.18, "below_conduction_band_eV": 2.11}, {"charges": "+2/-1", "above_valence_band_eV": null, "below_conduction_band_eV": null}]}, "ground_state": {"method": "r²SCAN", "program": "our DFT code", "energy_above_hull_meV_per_atom": 0, "magnetic_order": "none"}, "notes_on_the_results": {"notes": ["Charges from +3 to −1 were calculated, in a supercell of 60 atoms whose images lie 10.0 Å apart. There, at one mean-value k-point, away from Γ, VASP relaxed 16 defect structures with PBEsol, and then, with r²SCAN, the best at each charge that the defect held. A relaxation stops, often at its first step in the second functional, once it is predicted to gain under 4 meV more in the first or 8 meV in the second, and that gain is counted. One that runs out of steps may have up to 50 meV left. The size correction (after Kumagai and Oba) uses a static permittivity of 67 to 90 by axis. Of two sites it is on the one that is lowest at a charge of −1, by 0.01 eV in PBEsol. Its other charges were started only there, and on another site its levels may differ.", "VASP then ran HSE06 on six of the defect's structures and on the perfect cell, with the atoms held. Those are the states that were stable in r²SCAN or might become so, and the hybrid hasn't tested any other charge. The valence-band top is the perfect cell's highest level, moved by r²SCAN's step from its k-point to the true top, and the gap of 3.3 eV is HSE06's by our DFT code. These values leave out spin–orbit coupling, which narrows the ground state's gap by 0.14 eV.", "The study in r²SCAN has these doubts. The closed shell at a charge of +1 came out unstable beside a stable open one, from whose structure it wasn't started. So a lower form or spin of it may have been missed, and its energy and levels aren't settled. That charge may be the lowest in mid-gap, so the energy there isn't settled. The hybrid ran only on its structures, so a level beside a charge of +1 isn't settled here either.", "As the Fermi level rises through the gap, the defect's charge seems to go from +3 to +2, then −1. (+3/+2) lies 1.18 eV above the valence-band top and 2.11 eV below the conduction-band bottom. (+2/−1) isn't settled, and came out 1.57 eV above the valence-band top and 1.72 eV below the conduction-band bottom. It takes more than one electron at once (negative U), and there the charge +1 lies 0.07 eV higher and 0 lies 0.49 eV higher.", "Counting from the valence-band top, the study from r²SCAN's energies, in the same gap, has (+3/+2) at 0.98 eV; (+2/−1) at 1.40 eV. Not all of that study's levels are settled.", "At a charge of −1, it has 1 V at 1.73 Å, where O had 1 V at 1.72 Å. At a charge of +2, with one unpaired electron and 71% of the atoms' spin on one N and one O, it has 1 O at 1.32 Å and 1 V at 1.92 Å, where O had 1 V at 1.72 Å, and one O atom has moved 1.4 Å towards the defect's site. At a charge of +3, it has 2 O at 1.38 to 1.44 Å, where O had 1 V at 1.72 Å, and lies 1.1 Å off the site, and 2 O atoms have moved 0.7 to 0.8 Å towards the defect's site.", "At a charge of +2, HSE06 leaves a force of 1.1 eV/Å, net of any in the perfect cell, on an atom, so that state might gain up to some tenths of an eV by relaxing.", "No charge more positive than +3 was calculated, though it may reach one, so a level may be missing. Only the nearest neighbours are listed, so longer bonds may be left out.", "The remaining notes are on the crystal's structure and ground state.", "The crystal's relaxation began in space group C2/c with 12 atoms in the primitive cell, and ended within 0.03 Å of the higher symmetry of space group I4_1/a.", "Without spin–orbit coupling, a wide gap in r²SCAN of an oxide of Bi is typically within about 10% of the measured edge of absorption."]}, "run_times": {"this_property": ["Our DFT code, r²SCAN single point, 2 runs (12 atoms): 6 s (75 k-points) and 16 s (256 k-points) on 4 vCPUs (AMD EPYC).", "Our DFT code, r²SCAN single point with band energies (12 atoms, 75 k-points, bands at 125 k-points): 9 s on 16 vCPUs (AMD EPYC).", "Our DFT code, r²SCAN single point with band energies (12 atoms, 128 k-points, bands at 4 k-points): 12 s on 4 vCPUs (AMD EPYC).", "Our DFT code, HSE06 single point with band energies (12 atoms, 75 k-points, bands at 7 k-points): 92 s on 16 vCPUs (AMD EPYC).", "Our DFT code, r²SCAN DFPT Γ-point phonons, permittivity and Born charges with their ground state (12 atoms, 96 k-points, further k-points of its own for the field's response): 28 s on 16 vCPUs (AMD EPYC).", "Our DFT code, r²SCAN DFPT Γ-point phonons with their ground state (12 atoms, 384 k-points): 54 s on 16 vCPUs (AMD EPYC).", "pydefect, finite-size charge corrections, 28 runs: 2 to 3 s each on 4 vCPUs, summing to 69 s.", "Its runs, timed or not, include those on the perfect crystal, and the semilocal search for the defect's structures."]}}